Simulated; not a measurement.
{"formula": "Fe4O5", "space_group": "Cmcm", "property": "Raman spectrum", "method": {"name": "harmonic modes at Γ, from force constants by displacements in r²SCAN+U", "program": "The DFT code, with our own scripts for the modes and their symmetries", "known_error": "In our tests on 11 magnets with a gap, ten of them with a U, half of 62 measured Raman lines were met within 1.2%, and nine in ten within 3.8%."}, "notes": ["Only a few kinds of bond are examined in naming a mode's motion, so it may also stretch others.", "The magnetic order has less symmetry than the atoms, and the modes are averaged over its domains, so any splitting that it causes is left out.", "Scattering by magnons is left out.", "The remaining notes are on the crystal's structure and ground state.", "In our tests on oxides, the gap in r²SCAN with a U missed measured ones by 0.5 eV on average, and was about as often too wide as too narrow.", "r²SCAN+U can choose the wrong magnetic order, or give one to a crystal that really has none."], "caution": "Some of these results are doubtful; see the notes after them.", "structure": {"cell": {"a": 2.885, "b": 9.946, "c": 12.593}, "sites": [["Fe", "4a", 0, 0, 0], ["Fe", "4c", 0, 0.4944, 0.25], ["Fe", "8f", 0, 0.2625, 0.6156], ["O", "4c", 0, 0.8458, 0.25], ["O", "8f", 0, 0.0793, 0.1484], ["O", "8f", 0, 0.3654, 0.0358]], "relaxed_in": "r²SCAN+U (U = 2.5 eV on Fe)", "starting_structure": "a measured one from the Crystallography Open Database"}, "values": {"lines_allowed_by_symmetry": 24, "strongest_line_cm-1": null, "strongest_line_percent_of_area": null, "strongest_line_efficiency_1e-9_per_cm_per_sr": null, "total_efficiency_1e-9_per_cm_per_sr": null, "lines": [{"frequency_cm-1": 92, "symmetry": "B1g", "kinetic_energy_and_motion": "Fe 81%, O 19%"}, {"frequency_cm-1": 101, "symmetry": "Ag", "kinetic_energy_and_motion": "Fe 76%, O 24%"}, {"frequency_cm-1": 138, "symmetry": "B2g", "kinetic_energy_and_motion": "Fe 91%"}, {"frequency_cm-1": 151, "symmetry": "B1g", "kinetic_energy_and_motion": "Fe 96%"}, {"frequency_cm-1": 176, "symmetry": "B3g", "kinetic_energy_and_motion": "Fe 80%, O 20%"}, {"frequency_cm-1": 197, "symmetry": "B3g", "kinetic_energy_and_motion": "Fe 94%"}, {"frequency_cm-1": 215, "symmetry": "B3g", "kinetic_energy_and_motion": "Fe 83%, O 17%"}, {"frequency_cm-1": 226, "symmetry": "Ag", "kinetic_energy_and_motion": "Fe 93%"}, {"frequency_cm-1": 251, "symmetry": "B1g", "kinetic_energy_and_motion": "O 90%"}, {"frequency_cm-1": 275, "symmetry": "B2g", "kinetic_energy_and_motion": "O 93%; stretches Fe–O"}, {"frequency_cm-1": 286, "symmetry": "Ag", "kinetic_energy_and_motion": "O 70%, Fe 30%"}, {"frequency_cm-1": 288, "symmetry": "B3g", "kinetic_energy_and_motion": "O 80%, Fe 20%"}, {"frequency_cm-1": 292, "symmetry": "Ag", "kinetic_energy_and_motion": "Fe 86%"}, {"frequency_cm-1": 297, "symmetry": "B1g", "kinetic_energy_and_motion": "O 88%; stretches Fe–O"}, {"frequency_cm-1": 378, "symmetry": "B3g", "kinetic_energy_and_motion": "O 96%; stretches Fe–O"}, {"frequency_cm-1": 409, "symmetry": "Ag", "kinetic_energy_and_motion": "O 88%; stretches Fe–O"}, {"frequency_cm-1": 430, "symmetry": "B2g", "kinetic_energy_and_motion": "O 98%; stretches Fe–O"}, {"frequency_cm-1": 431, "symmetry": "B1g", "kinetic_energy_and_motion": "O 98%; stretches Fe–O"}, {"frequency_cm-1": 479, "symmetry": "Ag", "kinetic_energy_and_motion": "O 99%; stretches Fe–O"}, {"frequency_cm-1": 481, "symmetry": "B3g", "kinetic_energy_and_motion": "O 97%; stretches Fe–O"}, {"frequency_cm-1": 546, "symmetry": "B3g", "kinetic_energy_and_motion": "O 89%; stretches Fe–O"}, {"frequency_cm-1": 546, "symmetry": "Ag", "kinetic_energy_and_motion": "O 100%; stretches Fe–O"}, {"frequency_cm-1": 579, "symmetry": "B3g", "kinetic_energy_and_motion": "O 95%; stretches Fe–O"}, {"frequency_cm-1": 605, "symmetry": "Ag", "kinetic_energy_and_motion": "O 99%; stretches Fe–O"}], "optical_modes_by_where_symmetry_allows_them": {"Raman": "8Ag + 5B1g + 3B2g + 8B3g", "infrared": "9B1u + 9B2u + 5B3u", "neither Raman nor infrared": "4Au"}}, "ground_state": {"method": "r²SCAN+U", "program": "dft", "energy_above_hull_meV_per_atom": 68, "magnetic_order": "antiferromagnetic", "kind_of_order_is_decided_in_this_method": false}, "notes_on_the_results": {"notes": ["Those differ slightly, which adds to the error of any difference between the runs, and can by itself fail a check.", "The lines' areas aren't calculated. The DFT code gives a magnet's only in a GGA, and in PBEsol without a U this one has no gap, or almost none.", "A separate calculation of its harmonic spectrum, by frozen waves, found no imaginary mode at its own wavevectors.", "The remaining notes are on the crystal's structure and ground state.", "An atom of Fe has a shortest bond of 2.03 Å, against 2.20 in the starting structure.", "The lowest calculated mixture of competing phases rests on the fitted energy of Fe, with which that metal's compounds are usually off by 0.1 eV for each of its atoms, and seldom by over 0.3. Alloys and other metal-rich compounds of Fe are left out in r²SCAN+U, and one of them might lower the mixture.", "The magnetic order is undecided, since the lowest states are too close to rank with confidence.", "In its magnetic order, a distortion shifts atoms by up to 0.03 Å, which is averaged out in the structure that is given."]}, "run_times": {"this_property": ["r²SCAN+U finite-difference Γ-point phonons with their ground state (36 atoms, 72 k-points, spin-polarised): 3.2 h on 16 vCPUs (AMD EPYC).", "r²SCAN+U finite-difference Γ-point phonons with their ground state (36 atoms, 270 k-points, spin-polarised): 94 min on 32 vCPUs (AMD EPYC).", "PBEsol single point (36 atoms, 30 k-points, spin-polarised): 25 s on 4 vCPUs (AMD EPYC).", "Together these used 102 vCPU-hours."]}}